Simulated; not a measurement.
{"formula": "CrV3O9", "space_group": "C2/c", "property": "effective masses", "method": {"name": "r²SCAN+U without spin–orbit coupling or phonons, as the bare bands' conductivity masses, averaged over each edge's carriers at 300 K", "program": "The DFT code and BoltzTraP2 26.3.1"}, "notes": ["A carrier's mass is the harmonic mean over directions.", "The distance to the next band is the least at one k-point, among the states within 0.1 eV of the edge.", "The moments are held in their order, which a real crystal may have lost at 300 K. Another order, even of nearly the same energy, can halve or double a heavy mass.", "Values are capped at 50 mₑ. A heavier mass is only rough, and the interpolation's noise can make it far too light.", "These masses can depend strongly on the U, and with the same U two codes differed by a quarter in one of our tests. Real carriers in such a crystal may hop as small polarons, which are left out.", "Coordinates of k are in the reciprocal axes of the conventional cell.", "The remaining notes are on the crystal's structure and ground state.", "In our tests on oxides, the gap in r²SCAN with a U missed measured ones by 0.5 eV on average, and was about as often too wide as too narrow.", "r²SCAN+U can choose the wrong magnetic order, or give one to a crystal that really has none."], "caution": "Some of these results are doubtful; see the notes after them.", "values": {"electron_mass_mₑ": 2.2, "electron_masses_by_direction_mₑ": {"at 17° from c": 1.8, "along b": 1.9, "at 17° from the normal to the bc plane": 3.9}, "electron_density_of_states_mass_mₑ": 2.1, "effective_density_of_conduction_states_at_300_K_per_cm3": 7.8e+19, "conduction_bottom_at": "Γ", "distance_to_the_next_conduction_band_of_its_spin_eV": 0.16, "hole_mass_mₑ": 5.9, "hole_masses_by_direction_mₑ": {"at 9° from the normal to the ab plane": 2.4, "along b": 13, "at 9° from a": "over 50"}, "hole_density_of_states_mass_mₑ": 11, "effective_density_of_valence_states_at_300_K_per_cm3": 9.2e+20, "valence_top_at": "zone-boundary point k = (1, 0, 0)", "distance_to_the_next_valence_band_of_its_spin_eV": 0.04}, "structure": {"cell": {"a": 13.934, "b": 6.939, "c": 9.947, "beta": 125.88}, "sites": [["Cr", "4c", 0.25, 0.25, 0], ["V", "4e", 0, 0.4809, 0.25], ["V", "8f", 0.1233, 0.1024, 0.1819], ["O", "4a", 0, 0, 0], ["O", "8f", 0.0745, 0.3309, 0.1967], ["O", "8f", 0.1003, 0.3832, 0.9093], ["O", "8f", 0.1645, 0.0346, 0.8443], ["O", "8f", 0.2339, 0.1266, 0.1638]], "relaxed_in": "r²SCAN+U (U = 1 eV on Cr and 1 eV on V)", "starting_structure": "a calculated one from the Alexandria database"}, "ground_state": {"method": "r²SCAN+U", "program": "dft", "energy_above_hull_meV_per_atom": 16, "magnetic_order": "antiferromagnetic"}, "notes_on_the_results": {"notes": ["Holes, whose edge lies at the zone-boundary point k = (1, 0, 0): 2.39 mₑ at 9° from the normal to the ab plane, 12.6 along b and 92 at 9° from a, with a harmonic mean of 5.89. Their density-of-states mass, with all bands and valleys, is 11.1 mₑ. At the edge's own wavevector, the next band of its spin lies 0.18 eV lower. Among the states within 0.1 eV of the edge, that vertical distance falls to about 0.04 eV."], "on_the_method": {"known_error": "We have no test on magnets or on bands as narrow as its holes', whose masses depend strongly on the functional and the U, and whose real carriers often hop as small polarons."}}, "run_times": {"this_property": ["r²SCAN+U single point with band energies, 5 runs (26 atoms, 108 k-points, spin-polarised): from 52 s (bands at 75 k-points) to 2.9 min (bands at 320 k-points) on 16 vCPUs (AMD EPYC), summing to 8.0 min.", "BoltzTraP2, band interpolation and Boltzmann transport (26 atoms, 12 bands, 412 irreducible k-points): 8 s on 4 vCPUs (AMD EPYC).", "Together these used 2.1 vCPU-hours."]}}